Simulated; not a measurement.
{"formula": "Sn4(C2O4)(PO4)2", "space_group": "P2_1/c", "property": "core-level binding energy in X-ray photoemission", "of": {"line": "P 2p3/2"}, "method": {"name": "HSE06 without the valence electrons' spin–orbit coupling, with a core electron taken out of one atom in a supercell of 160 atoms, and the valence electrons relaxed (ΔSCF)", "program": "dft", "known_error": "In our tests without moments, this calculation in HSE06 missed 25 measured lines of B to Ti by 0.45 eV on average, mostly on the low side."}, "notes": ["The hole leaves the supercell charged. The DFT code adds 0.34 eV for its periodic images, with the electrons' permittivity of 3.2 to 3.8 that it gives in r²SCAN.", "Counted from the valence band's top, an energy tells as much of that top as of the atom's charge, and a spectrum that is counted from the Fermi level would lie higher.", "The energies are the calculation's own, with no measured line to set their scale. In the supercell, the DFT code's search for a lower state of the electrons was off. Satellites, vibrations and surfaces are left out.", "The remaining notes are on the crystal's structure and ground state.", "The gap in r²SCAN is typically 20 to 30% too narrow, by our tests."], "structure": {"cell": {"a": 4.753, "b": 5.899, "c": 22.227, "beta": 96.16}, "sites": [["Sn", "4e", 0.2309, 0.128, 0.0682], ["Sn", "4e", 0.2512, 0.6589, 0.183], ["C", "4e", 0.4382, 0.5858, 0.0213], ["P", "4e", 0.2242, 0.7322, 0.8268], ["O", "4e", 0.0904, 0.1841, 0.6627], ["O", "4e", 0.2415, 0.5928, 0.2764], ["O", "4e", 0.2663, 0.5121, 0.0558], ["O", "4e", 0.348, 0.5018, 0.8109], ["O", "4e", 0.3648, 0.6692, 0.3867], ["O", "4e", 0.4828, 0.2132, 0.982]], "relaxed_in": "r²SCAN", "starting_structure": "a calculated one from the Materials Project"}, "values": {"binding_energy_from_the_valence_band_top_eV": 131.46, "counted_from": "the valence band's top"}, "ground_state": {"method": "r²SCAN", "program": "dft", "energy_above_hull_meV_per_atom": 112, "magnetic_order": "none"}, "notes_on_the_results": {"notes": ["The same calculation in plain r²SCAN gives 133.73 eV. Part of that difference is the core's own, and alike in all of the element's crystals."]}, "run_times": {"this_property": ["HSE06 single point (40 atoms, 12 k-points): 39 s on 16 vCPUs (AMD EPYC).", "r²SCAN DFPT permittivity and Born charges with their ground state (40 atoms, 30 k-points, further k-points of its own for the field's response): 56 s on 16 vCPUs (AMD EPYC).", "pydefect, image-charge correction: 2 s on 4 vCPUs (AMD EPYC).", "HSE06 ΔSCF core-level binding energy from a ground state and a spin-polarised core-hole run (160 atoms, 3 k-points): 2.9 h on 32 vCPUs (Intel Xeon).", "r²SCAN single point (40 atoms, 12 k-points): 18 s on 4 vCPUs (AMD EPYC).", "r²SCAN ΔSCF core-level binding energy from a ground state and a spin-polarised core-hole run (160 atoms, 3 k-points): 5.0 min on 16 vCPUs (AMD EPYC).", "Together these used 96 vCPU-hours."]}}